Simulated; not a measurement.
{"formula": "Na2Cd(SeO4)2·2H2O", "space_group": "P2_1/c", "property": "elastic stiffness", "method": {"name": "r²SCAN, from the stresses under strains of about 1% with the atoms relaxed, at 0 K", "program": "dft", "known_error": "In our tests of r²SCAN on semiconductors and insulators without moments, the bulk modulus was typically 6% from the measured one (167 crystals), and the shear modulus 4%, mostly too high (57)."}, "notes": ["The constants are the independent ones, in Voigt's notation, with x along a and y in the plane of a and b.", "The first three moduli are a polycrystal's, as Hill's means of Reuss's and Voigt's bounds, and they give the sound speeds and the Debye temperature. The hydrostatic bulk modulus is a single crystal's, in the limit of zero pressure. The minimum conductivity is Cahill's estimate of what vibrations alone would carry in the same solid fully disordered, at high temperature, and isn't the crystal's.", "An elastically stable crystal can still have unstable vibrations.", "The remaining notes are on the crystal's structure and ground state.", "The gap in r²SCAN is typically 20 to 30% too narrow, by our tests."], "values": {"bulk_modulus_GPa": 39.1, "shear_modulus_GPa": 18.5, "young_modulus_GPa": 48.0, "poisson_ratio": 0.3, "elastically_stable": true, "elastic_constants_GPa": {"C11": 66.4, "C12": 29.5, "C13": 32.3, "C22": 65.5, "C23": 21.2, "C33": 57.2, "C44": 13.7, "C55": 27.8, "C66": 19.2, "C15": -5.0, "C25": 2.3, "C35": -3.1, "C46": 0.3}, "density_g_per_cm3": 3.62, "hydrostatic_bulk_modulus_GPa": 38.8, "bulk_modulus_bounds_GPa": [38.8, 39.5], "shear_modulus_bounds_GPa": [17.8, 19.2], "universal_anisotropy_index": 0.41, "bulk_over_shear_modulus": 2.11, "young_moduli_along_x_y_z_GPa": [42.2, 50.5, 40.5], "linear_compressibilities_along_x_y_z_per_TPa": [5.85, 9.05, 10.9], "longitudinal_sound_speed_km_per_s": 4.2, "transverse_sound_speed_km_per_s": 2.26, "mean_sound_speed_km_per_s": 2.52, "debye_temperature_K": 332, "minimum_lattice_thermal_conductivity_W_per_m_K": 0.95}, "structure": {"cell": {"a": 5.96, "b": 13.264, "c": 5.804, "beta": 106.1}, "sites": [["Na", "4e", 0.422, 0.1221, 0.7565], ["Cd", "2a", 0, 0, 0], ["H", "4e", 0.1015, 0.2097, -0.003], ["H", "4e", 0.3129, 0.16, 0.182], ["Se", "4e", 0.2369, 0.6188, 0.0719], ["O", "4e", 0.023, 0.1694, 0.4908], ["O", "4e", 0.1966, 0.1476, 0.0271], ["O", "4e", 0.2553, 0.5397, 0.8564], ["O", "4e", 0.2905, 0.5541, 0.3261], ["O", "4e", 0.4461, 0.7019, 0.0902]], "relaxed_in": "r²SCAN", "starting_structure": "a measured one from the Crystallography Open Database"}, "ground_state": {"method": "r²SCAN", "program": "dft", "energy_above_hull_meV_per_atom": 0, "magnetic_order": "none"}, "run_times": {"this_property": ["r²SCAN relaxation in a fixed cell for the elastic constants, 9 runs (38 atoms, 48 k-points): from 31 s (5 steps) to 66 s (6 steps) on 16 vCPUs, summing to 7.5 min."]}}